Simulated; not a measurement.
{"formula": "Mg3MnCl8", "space_group": "R-3m", "property": "orbital make-up of the electronic states", "method": {"name": "r²SCAN+U+rVV10 (U = 1.7 eV on Mn), with Löwdin's projections of the states", "program": "our DFT code", "known_error": "In our tests on eleven compounds of Cr to Ni, VASP's U, which acts on other orbitals than our DFT code's, gave the d states 1 to 9 points more of the valence edge, in one made the lowest empty state another band's, and moved the d states' centre up by up to 0.4 eV and the anion's p down by up to 0.6 in the five where those were compared, while another choice of orbitals often changes a share by 10 to 60% of itself."}, "notes": ["Our DFT code projects the states on free atoms' orbitals, made orthogonal by Löwdin's method, and our own script averages over energy, so counts and shares are approximate.", "A shell's centre is the mean energy of the middle 80% of its filled states, over all its element's atoms, and its marks are the means around their 10% and 90% points. Its count includes its share of the bonds, so a formally empty shell has one too.", "Energies are from the valence-band top, and states are counted down to −12 eV, or −17 for Cl 3p. A shell may have gaps between its marks, so its centre is a mean and needn't be a level. Weight in a distant band can pull a mark far out, and the centre too.", "The U lowers the filled states of the shell that it acts on and raises the empty ones, so these figures depend on its size.", "The shares of the highest filled and the lowest empty state are means over any states that are degenerate with them. Those within 0.3 eV can differ, since a flatter band nearby can outweigh that state.", "The rest of the states lies in shells that aren't named, such as most elements' outer s, or in no orbital, as between the atoms. Most metals' empty p shells aren't projected on, so their neighbours' counts and shares take in part of that weight.", "The remaining notes are on the crystal's structure and ground state.", "In our tests on five chlorides and bromides, the gap in r²SCAN with a U was up to 1.5 eV too narrow.", "r²SCAN+U+rVV10 can choose the wrong magnetic order, or give one to a crystal that really has none."], "values": {"filled_shells": {"Mn 3d": {"electrons_per_atom": 5.2, "centre_eV": -2.77, "lower_mark_eV": -4.2, "upper_mark_eV": -0.6}, "Cl 3p": {"electrons_per_atom": 5.7, "centre_eV": -2.53, "lower_mark_eV": -4.1, "upper_mark_eV": -1.4}}, "shares_within_0.3_eV_of_the_valence_band_top_percent": {"Cl 3p": 64, "Mn 3d": 35, "the rest": 1}, "shares_within_0.3_eV_of_the_conduction_band_bottom_percent": {"Mn 3d": 91, "Cl 3p": 2, "the rest": 7}, "shares_of_the_highest_filled_state_percent": {"Cl 3p": 66, "Mn 3d": 33, "the rest": 1}, "shares_of_the_lowest_empty_state_percent": {"Mn 3d": 88, "Cl 3p": 1, "the rest": 11}}, "structure": {"cell": {"a": 7.281, "c": 17.5}, "sites": [["Mg", "9d", 0.5, 0, 0.5], ["Mn", "3b", 0, 0, 0.5], ["Cl", "6c", 0, 0, 0.2448], ["Cl", "18h", 0.1645, 0.8355, 0.088]], "relaxed_in": "r²SCAN+U+rVV10 (U = 1.7 eV on Mn)", "starting_structure": "a calculated one from the Alexandria database"}, "ground_state": {"method": "r²SCAN+U+rVV10", "program": "our DFT code", "energy_above_hull_meV_per_atom": 1, "magnetic_order": "antiferromagnetic"}, "notes_on_the_results": {"notes": ["The remaining notes are on the crystal's structure and ground state.", "The crystal's relaxation began in space group C2/m with 12 atoms in the primitive cell, and ended within 0.03 Å of the higher symmetry of space group R-3m.", "The spins lie 7.2 Å or more apart and hardly couple, so they would be paramagnetic at all but the lowest temperatures."]}, "run_times": {"this_property": ["Our DFT code, r²SCAN+U+rVV10 single point with density of states (24 atoms, 48 k-points, 384-point k-mesh for the density of states, spin-polarised): 62 s on 16 vCPUs (AMD EPYC)."]}}